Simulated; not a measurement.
{"formula": "Mg3TeO6", "space_group": "R-3", "property": "point defect", "of": {"defect": "O vacancy", "site": ["O", "18f", 0.0291, 0.2017, 0.4006]}, "method": {"name": "r²SCAN supercell at one k-point, searched from several starting structures in PBEsol, corrected for its size, and set against HSE06's band edges", "program": "VASP 6.6.1, with our DFT code for the band edges and the permittivity, and pydefect 0.10.1 for the correction", "known_error": "Seven anion vacancies' levels were 0.6 eV from measured ones on average; formation energies were 0.5 eV off for Schottky and Frenkel pairs, nearly all in halides, and a like calculation of neutral oxygen vacancies was 0.8 eV off."}, "notes": ["The remaining notes are on the crystal's structure and ground state.", "The gap in r²SCAN is typically 20 to 30% too narrow, by our tests."], "caution": "Some of these results are doubtful; see the notes after them.", "structure": {"cell": {"a": 8.6, "c": 10.323}, "sites": [["Mg", "18f", 0.0404, 0.2654, 0.2111], ["Te", "3a", 0, 0, 0], ["Te", "3b", 0, 0, 0.5], ["O", "18f", 0.025, 0.1857, 0.8844], ["O", "18f", 0.0291, 0.2017, 0.4006]], "relaxed_in": "r²SCAN", "starting_structure": "a calculated one from the Materials Project"}, "values": {"host_band_gap_eV": 5.1, "stable_charges": [2, 1, 0], "further_charges_may_be_stable": true, "transition_levels": [{"charges": "+2/+1", "above_valence_band_eV": 2.29, "below_conduction_band_eV": 2.81}, {"charges": "+1/0", "above_valence_band_eV": 2.58, "below_conduction_band_eV": 2.52}], "formation_energy_with_fermi_level_at_valence_band_top_eV": {"+2": -2.89, "+1": -0.59, "0": 1.99}, "formation_energy_with_fermi_level_in_mid_gap_eV": 1.96, "growth_for_these_energies": {"favours_the_defect": "most", "chemical_potentials_from_elements_at_0_K_eV": {"O": -1.84}, "in_equilibrium_with": ["elemental Te", "solid MgO from the Materials Project"]}, "opposite_growth": {"chemical_potentials_from_elements_at_0_K_eV": {"O": -1.1}, "in_equilibrium_with": ["O₂ gas at 1000 K and 1 bar"], "adds_to_formation_energy_eV": 0.74}, "unpaired_electrons": {"+2": 0, "+1": 1, "0": 0}, "capture_of_a_carrier": {"charge_before": 0, "captures": "hole", "zero_phonon_line_eV": 2.58, "relaxation_energy_eV": 1.22, "mean_phonon_energy_meV": 54, "huang_rhys_factor": 22.4, "classical_barrier_to_nonradiative_capture_eV": 0.38, "emission_peak_if_radiative_eV": 1.37, "emission_width_at_300_K_eV": 0.68}}, "ground_state": {"method": "r²SCAN", "program": "our DFT code", "energy_above_hull_meV_per_atom": 0, "magnetic_order": "none"}, "notes_on_the_results": {"notes": ["Charges from +2 to 0 were calculated, in a supercell of 80 atoms whose images lie 10.3 Å apart. There, at one mean-value k-point, away from Γ, VASP relaxed seven defect structures with PBEsol, and then, with r²SCAN, the best at each charge that the defect held. A relaxation stops, often at its first step in the second functional, once it is predicted to gain under 4 meV more in the first or 8 meV in the second, and that gain is counted. One that runs out of steps may have up to 50 meV left. The size correction (after Kumagai and Oba) uses a static permittivity of 7.6 to 9.2 by axis. Of two sites it is on the one that is lowest at a charge of +2, by 0.38 eV in PBEsol. Its other charges were started only there, and on another site its levels may differ.", "Aligned by the mean electrostatic potential, HSE06's valence-band top lies 0.86 eV below r²SCAN's, and its conduction-band bottom 0.29 eV above r²SCAN's, whose gap is 3.95 eV with the supercell's settings. These values leave out spin–orbit coupling, which hardly changes the ground state's gap. Unless it is said below, a deep level stays put while those edges move, so its depth changes by that edge's shift.", "At a charge of +2, its nearest Te (at first 1.92 Å away) moves about 0.15 Å outwards, and its 3 nearest Mg (at first 2.02 to 2.27 Å away) move about 0.25 Å outwards. At a charge of +1, with one unpaired electron and 90% of the atoms' spin on one Te and four O, its nearest Te (at first 1.92 Å away) moves about 0.05 Å inwards, and its 3 nearest Mg (at first 2.02 to 2.27 Å away) move about 0.25 Å outwards. At a charge of 0, its nearest Te (at first 1.92 Å away) moves about 0.2 Å inwards, and its 3 nearest Mg (at first 2.02 to 2.27 Å away) move about 0.2 Å outwards.", "At a charge of 0 the defect can capture a hole from the valence-band top, which frees 2.58 eV. The atoms then move, by 2.6 amu^½ Å in mass-weighted distance, and give 1.22 eV to phonons, so the emission peaks at 1.37 eV. Of that relaxation, 0.38 eV is the correction for the cell's size, mostly for the ions' polarisation beyond it. The motion and its forces are only those within the cell. By the forces that set off that motion, the phonons' mean energy is 54 meV, and so the Huang–Rhys factor is 22. That makes the band 0.60 eV wide at half its height in the cold, and 0.68 eV at 300 K. The two states' parabolas cross 0.38 eV up, which is the classical barrier to capture without light. Any error in HSE06's gap passes into these energies. Stiff modes rule the phonons' mean energy, so the Huang–Rhys factor is a lower bound. The hole is taken from its band's edge, though by this method it first traps itself in this crystal, by 0.80 eV, which would lower the zero-phonon line by as much. In our tests in GaN, this method's emission peaks were 0.15 to 0.9 eV too low.", "No run was made at a negative charge, since the search stops where PBEsol shows no level of the defect's own for more electrons, so such a state isn't ruled out.", "O₂ is taken as no richer than at 1000 K and 1 bar, and all else is at 0 K. With the Fermi level less than 1.44 eV above the valence-band top its energy is below zero, so it would form until it had pushed the Fermi level back.", "HSE06 often makes so wide a gap too narrow, by a few tenths of an eV or, in the widest, by over 2 eV, so levels may lie further from one edge or both than is given, and one just inside the true gap may be missed. The edges' error also passes into the formation energies of charged states, and of those with a shallow or localised carrier.", "The remaining notes are on the crystal's structure and ground state.", "Learned potentials relaxed some other structures of this formula and put them higher, and DFT didn't calculate them, so one may still be lower."]}, "run_times": {"this_property": ["Our DFT code, r²SCAN single point (20 atoms, 54 k-points): 5 s on 4 vCPUs (AMD EPYC 9R45).", "Our DFT code, HSE06 single point with band energies (20 atoms, 3×3×3 k-mesh, bands at 2 k-points): 34 s on 16 vCPUs (AMD EPYC).", "Our DFT code, r²SCAN single point with band energies (20 atoms, 108 k-points, bands at 4 k-points): 10 s on 4 vCPUs (AMD EPYC).", "Our DFT code, r²SCAN DFPT Γ-point phonons, permittivity and Born charges with their ground state (20 atoms, 54 k-points, further k-points of its own for the field's response): 30 s on 16 vCPUs (AMD EPYC).", "pydefect, finite-size charge corrections, 9 runs: 2 to 4 s each on 4 vCPUs, summing to 22 s.", "Its runs, timed or not, include those on the perfect crystal, and any on an element, but not those behind its hull of competing phases."]}}